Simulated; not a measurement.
{"formula": "Zr2FeGe2", "space_group": "C2/m", "property": "orbital make-up of the electronic states", "method": {"name": "r²SCAN, with Löwdin's projections of the states", "program": "our DFT code", "known_error": "In our tests on 61 crystals, our DFT code and VASP agreed within 0.05 eV on a centre and 1 point on a share nine times in ten, but another choice of orbitals often changes a share by 10 to 60% of itself, and typically moves a centre by 0.1 eV, or by 0.3 for an early metal's d and 0.7 for a metal's p."}, "notes": ["Our DFT code projects the states on free atoms' orbitals, made orthogonal by Löwdin's method, and our own script averages over energy, so counts and shares are approximate.", "A shell's centre is the mean energy of the middle 80% of its filled states, over all its element's atoms, and its marks are the means around their 10% and 90% points. Its count includes its share of the bonds, so a formally empty shell has one too.", "Energies are from the Fermi level, and states are counted down to −12 eV, or −17 for Zr 4d, Ge 4s and Ge 4p. A shell may have gaps between its marks, so its centre is a mean and needn't be a level. Weight in a distant band can pull a mark far out, and the centre too.", "Densities of states are of both spins, and are converged to about 5%, except beside narrow peaks and in dips. Those at the Fermi level are averaged over about 0.1 eV, so beside a steep edge they take in its tail.", "The rest of the states lies in shells that aren't named, such as most elements' outer s, or in no orbital, as between the atoms. Most metals' empty p shells aren't projected on, so their neighbours' counts and shares take in part of that weight.", "The remaining notes are on the crystal's structure and ground state.", "r²SCAN puts the magnetic metals Cr, Fe and Co too low in energy beside many of their compounds, so one that has been made can seem unstable, most of all where that element is among its competing phases.", "A non-collinear magnetic order, of which none was calculated, may be lower.", "r²SCAN can give a metal moments that are too large, or that the real one lacks, and can choose the wrong order."], "caution": "The crystal's structure or ground state is in some doubt; see the notes after the results.", "structure": {"cell": {"a": 10.131, "b": 3.964, "c": 9.761, "beta": 118.18}, "sites": [["Zr", "4i", 0.0045, 0, 0.328], ["Zr", "4i", 0.1875, 0, 0.1012], ["Fe", "4i", 0.286, 0, 0.6345], ["Ge", "4i", 0.3535, 0, 0.4242], ["Ge", "4i", 0.479, 0, 0.1204]], "relaxed_in": "r²SCAN", "starting_structure": "a calculated one, made by putting other elements into a structure from the Materials Project or the Crystallography Open Database and relaxing it with the learned potential PET-OMat"}, "values": {"filled_shells": {"Zr 4d": {"electrons_per_atom": 3.1, "centre_eV": -2.16, "lower_mark_eV": -6.3, "upper_mark_eV": -0.5}, "Fe 3d": {"electrons_per_atom": 6.8, "centre_eV": -2.45, "lower_mark_eV": -4.2, "upper_mark_eV": -0.7}, "Ge 4s": {"electrons_per_atom": 1.3, "centre_eV": -9.46, "lower_mark_eV": -11.0, "upper_mark_eV": -5.9}, "Ge 4p": {"electrons_per_atom": 3.1, "centre_eV": -3.47, "lower_mark_eV": -6.1, "upper_mark_eV": -1.5}}, "states_at_the_fermi_level_per_eV_per_atom": 0.41, "mean_states_per_eV_per_atom_in_ranges_from_the_fermi_level": {"−1.5 to 0 eV": 0.71, "−0.3 to 0 eV": 0.43, "0 to 0.3 eV": 0.46, "0 to 1.5 eV": 0.53}, "shares_at_the_fermi_level_percent": {"Zr 4d": 53, "Fe 3d": 33, "Ge 4p": 9, "Ge 4s": 1, "the rest": 5}, "states_at_the_fermi_level_per_eV_per_atom_of_its_element": {"Zr 4d": 0.54, "Fe 3d": 0.68, "Ge 4s": 0.008, "Ge 4p": 0.09}}, "ground_state": {"method": "r²SCAN", "program": "our DFT code", "energy_above_hull_meV_per_atom": 37, "magnetic_order": "antiferromagnetic"}, "notes_on_the_results": {"notes": ["Within 1.5 eV of the Fermi level the density of states, per eV and atom and averaged over about 0.1 eV, is highest (1.06) at −0.90 eV. Within 1.5 eV of the Fermi level it is lowest (0.41) at the Fermi level.", "The remaining notes are on the crystal's structure and ground state.", "Against the structure on which the magnetic orders were first compared, the lowest one's relaxation strains the crystal by up to 2.3% and shifts atoms by up to 0.07 Å."]}, "run_times": {"this_property": ["Our DFT code, r²SCAN single point with density of states (20 atoms, 140 k-points, 936-point k-mesh for the density of states, spin-polarised): 3.2 min on 16 vCPUs (AMD EPYC)."]}}